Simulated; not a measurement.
{"formula": "In6Te7", "space_group": "P2_1/m", "property": "band gap", "method": {"name": "HSE06, without phonons or spin–orbit coupling, but for the values that name the coupling", "program": "dft", "known_error": "In our tests HSE06 closed several narrow gaps, of up to 0.3 eV, and an optical one of 0.75 eV. A zero can also be false where the real crystal has a lower symmetry."}, "notes": ["The calculation keeps the crystal's symmetry, so it could miss a gap that needs orbitals or charges to order, or atoms to pair."], "caution": "The crystal's structure or ground state is in some doubt; see the notes after the results.", "values": {"band_gap_eV": 0.0, "band_gap_with_spin_orbit_eV": 0.0}, "structure": {"cell": {"a": 10.009, "b": 4.381, "c": 18.749, "beta": 99.32}, "sites": [["In", "2e", 0.0327, 0.25, 0.2311], ["In", "2e", 0.1705, 0.25, 0.0354], ["In", "2e", 0.4356, 0.25, 0.3733], ["In", "2e", 0.487, 0.25, 0.8954], ["In", "2e", 0.6783, 0.25, 0.3152], ["In", "2e", 0.8498, 0.25, 0.5467], ["Te", "2e", 0.257, 0.25, 0.7729], ["Te", "2e", 0.3399, 0.25, 0.5088], ["Te", "2e", 0.3736, 0.25, 0.1637], ["Te", "2e", 0.6712, 0.25, 0.0333], ["Te", "2e", 0.7431, 0.25, 0.684], ["Te", "2e", 0.946, 0.25, 0.4045], ["Te", "2e", 0.9773, 0.25, 0.9032]], "relaxed_in": "r²SCAN+rVV10", "starting_structure": "a guess, made by putting other elements into another crystal's structure, and relaxing or resizing it with learned potentials"}, "ground_state": {"method": "r²SCAN+rVV10", "program": "dft", "energy_above_hull_meV_per_atom": 55, "band_gap_eV": 0.0, "band_gap_with_spin_orbit_eV": 0.0, "magnetic_order": "none"}, "notes_on_the_results": {"notes": ["The bands touch, cross or nearly do, so any gap is under 0.05 eV.", "The band edges aren't followed once the gap has closed, so how far the bands overlap or have crossed is unknown.", "When HSE06 is made self-consistent with spin–orbit coupling, any gap is still under 0.05 eV.", "The remaining notes are on the crystal's structure and ground state.", "The ground state's bands, in r²SCAN+rVV10, touch or overlap only slightly, and that functional can close a real gap."]}, "run_times": {"this_property": ["HSE06 single point with band energies, 3 runs (26 atoms, 15 k-points): from 52 s (bands at 7 k-points) to 72 s (bands at 13 k-points) on 32 vCPUs (AMD EPYC), summing to 3.1 min.", "HSE06+SOC single point with band energies, 4 runs (26 atoms, 15 k-points): from 24 min (bands at 4 k-points) to 52 min (bands at 13 k-points) on 8 vCPUs, summing to 2.4 h.", "Together these used 21 vCPU-hours."]}}